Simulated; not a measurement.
{"formula": "Ag4CuPd3O8", "space_group": "C2/m", "property": "relaxed structure and formation energy", "method": {"name": "r²SCAN+U (U = 3 eV on Cu)", "program": "dft", "known_error": "On oxides, oxysalts and halides of mono- and divalent Cu in our tests, each left out of the fit of its elements' energies, it missed measured formation enthalpies by 0.02 eV per atom on average. Its competing phases and elements may have used any of our builds. Put on one zero, their energies agreed within 0.13 meV per atom in nine of ten, but about one magnetic run in fifty ended in another state."}, "notes": ["A learned potential took the relaxation's first steps, and DFT finished it. No distortion of lower symmetry was looked for, except any that an order of spins or orbitals brings, so the crystal may be unstable against one.", "The hull is built from a list of measured and predicted phases of these elements, in the same method. Most of those were relaxed by a learned potential and then loosely by DFT, which in a few left the potential's cell as it was.", "The energies of the metals with a U, and of O₂, F₂ and Cl₂, each have a shift that is fitted to measured formation enthalpies.", "The states at the Fermi level are averaged over about 0.1 eV.", "A label such as Ag1 counts that element's sites, in the structure's order.", "The formation energy is relative to fcc Ag, Cu's fitted energy, fcc Pd (ferromagnetic in r²SCAN, unlike the real metal; the moments lower that metal by about 10 meV per Pd atom) and O₂'s fitted energy.", "Our list of phases has no other structure of this formula, so none was compared.", "r²SCAN+U can choose the wrong magnetic order, or give one to a crystal that really has none."], "caution": "Some of these results are doubtful; see the notes after them.", "structure": {"cell": {"a": 11.555, "b": 6.155, "c": 7.833, "beta": 131.25}, "sites": [["Ag", "2a", 0, 0, 0], ["Ag", "2b", 0, 0.5, 0], ["Ag", "4e", 0.25, 0.25, 0], ["Cu", "2c", 0, 0, 0.5], ["Pd", "2d", 0, 0.5, 0.5], ["Pd", "4f", 0.25, 0.25, 0.5], ["O", "4i", 0.1103, 0, 0.3301], ["O", "4i", 0.4211, 0, 0.1764], ["O", "8j", 0.1496, 0.2478, 0.6332]], "relaxed_in": "r²SCAN+U (U = 3 eV on Cu)", "before_relaxation": {"source": "a calculated one from the Alexandria database", "space_group": "C2/m", "cell": {"a": 11.652, "b": 6.155, "c": 7.976, "beta": 128.99}, "sites": [["Ag", "2a", 0, 0, 0], ["Ag", "2b", 0, 0.5, 0], ["Ag", "4e", 0.25, 0.25, 0], ["Cu", "2c", 0, 0, 0.5], ["Pd", "2d", 0, 0.5, 0.5], ["Pd", "4f", 0.25, 0.25, 0.5], ["O", "4i", 0.1181, 0, 0.3232], ["O", "4i", 0.419, 0, 0.1778], ["O", "8j", 0.141, 0.2364, 0.6203]]}}, "values": {"formation_energy_eV_per_atom": -0.452, "energy_above_hull_meV_per_atom": 62, "band_gap_eV": 0.0, "states_at_fermi_level_per_eV_per_atom": 0.37, "unenhanced_sommerfeld_coefficient_mJ_per_K2_per_mol_of_atoms": 0.88, "density_g_per_cm3": 7.47, "volume_Å3_per_atom": 13.09, "magnetic_order": "ferrimagnetic", "kind_of_order_is_decided_in_this_method": true, "net_moment_μB_per_formula_unit": 0.86, "dimensions_of_bonding": 3, "is_polar": false, "nearest_neighbours_Å": {"Pd–O": 1.98, "Ag–O": 1.99, "Cu–O": 2.01}, "neighbours": {"Ag1 and Ag2": "2 O at 1.99 to 2.10 Å (180° apart) and 2 Ag at 3.08 Å", "Ag3": "4 O (2 at 2.14 and 2 at 2.28 Å) and 2 Ag at 3.08 Å [AgO₄ square, angles 73 to 107°]", "Cu": "6 O (4 at 2.01 and 2 at 2.37 Å)", "Pd1": "6 O (4 at 2.03 and 2 at 2.05 Å) [PdO₆ octahedron, angles 80 to 100°]", "Pd2": "4 O (2 at 1.98 and 2 at 2.01 Å) and 2 Pd at 3.08 Å [PdO₄ square, angles 81 to 99°]", "O1": "2 Pd at 1.98 Å, 1 Ag at 1.99 Å and 1 Cu at 2.37 Å", "O2": "1 Pd at 2.05 Å and 3 Ag (1 at 2.10 and 2 at 2.14 Å)", "O3": "1 Cu at 2.01 Å, 2 Pd at 2.01 and 2.03 Å and 1 Ag at 2.28 Å"}, "shortest_distances_of_other_pairs_Å": {"Cu–Pd": 3.08, "Ag–Cu": 3.34, "Ag–Pd": 3.34}, "lowest_mixture_of_other_formulas": [{"formula": "AgPdO2", "space_group": "P2/m", "share_of_atoms": 0.75, "formation_energy_eV_per_atom": -0.511, "structure_is_from": "the Materials Project"}, {"formula": "AgO", "space_group": "P2_1/c", "share_of_atoms": 0.125, "formation_energy_eV_per_atom": -0.23, "structure_is_from": "the Materials Project"}, {"formula": "CuO", "space_group": "C2/c", "share_of_atoms": 0.125, "formation_energy_eV_per_atom": -0.813, "structure_is_from": "the Materials Project"}], "energy_above_that_mixture_meV_per_atom": 62}, "notes_on_the_results": {"notes": ["Through its 2 O, Ag1 shares corners with 2 Cu and 4 Pd. Through its 2 O, Ag2 shares corners with 4 Ag (Ag–O–Ag 101°) and 2 Pd. Through its 4 O, Ag3 shares edges with 2 Pd, and corners with 4 Ag (Ag–O–Ag 92 to 101°), 2 Cu and 2 Pd. Through its 6 O, Cu shares edges with 6 Pd, and corners with 6 Ag. Through its 6 O, Pd1 shares edges with 4 Ag and 2 Cu, and corners with 2 Ag and 4 Pd (Pd–O–Pd 108°). Through its 4 O, Pd2 shares edges with 2 Cu, and corners with 4 Ag and 4 Pd (Pd–O–Pd 102 to 108°).", "Occupations of the d shells' natural orbitals, out of 1 for each spin, with U = 3 eV on Cu: Cu, majority 1.00, 0.99 × 3, 0.98 and minority 1.00 × 2, 0.99 × 2, 0.37.", "The electrons with a U may settle in several states, and this is the lowest that a search found in this cell.", "The crystal comes out as a metal with its U, which suits insulators: a U favours moments, and an order of charges or orbitals that would open a gap can be missed."]}, "run_times": {"relaxation_and_ground_state": ["The learned potential PET-MAD, first guess at the structure, which DFT may not use (16 atoms): 18 s on 4 vCPUs (AMD EPYC).", "r²SCAN+U single point, 5 runs (16 atoms): from 11 s (3×3×3 k-mesh, spin-polarised, light settings) to 29 s (45 k-points, spin-polarised) on 4 vCPUs, summing to 99 s.", "r²SCAN+U single point, 20 runs (spin-polarised): from 9 s (16 atoms, 144 k-points, light settings) to 1.7 min (32 atoms, 256 k-points) on 16 vCPUs, summing to 7.6 min.", "r²SCAN+U search for the lowest filling of the orbitals, 2 runs (16 atoms, 16 k-points, spin-polarised, light settings): 18 to 30 s each on 4 vCPUs (AMD EPYC).", "r²SCAN+U relaxation, 2 runs (16 atoms, spin-polarised): 28 s (192 k-points, 6 steps) and 40 s (180 k-points, 7 steps) on 16 vCPUs (AMD EPYC).", "r²SCAN+U single point with band energies, 2 runs (16 atoms, 8×8×8 k-mesh, spin-polarised): 41 s (bands at 12 k-points) and 50 s (bands at 300 k-points) on 16 vCPUs (AMD EPYC).", "Together these used 2.9 vCPU-hours."]}}